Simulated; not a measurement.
{"formula": "ZnBeTe2", "space_group": "Pmn2_1", "property": "point defect", "of": {"defect": "Ho on Zn's site"}, "method": {"name": "HSE06 supercell at one k-point, with the atoms held where r²SCAN+rVV10 left them after a search in PBEsol, and corrected for its size, with the 4f electrons of Ho held in the core, as many as Ho³⁺ has", "program": "VASP 6.6.1, with our DFT code for the band gap and the permittivities, and pydefect 0.10.1 for the correction", "known_error": "This sort of defect wasn't checked systematically, but donors' levels deeper than 0.1 eV were 0.3 eV from measured ones on average, and anion vacancies' 0.5 eV; any level at which the 4f shell of Ho gains or loses an electron is missing, and so is any charge that needs one."}, "notes": ["Charges from +1 to −3 were calculated, in a supercell of 48 atoms whose images lie 9.9 Å apart. There, at one mean-value k-point, away from Γ, VASP relaxed 22 defect structures with PBEsol, and then, with r²SCAN+rVV10, the best at each charge that the defect held. A relaxation stops, often at its first step in the second functional, once it is predicted to gain under 4 meV more in the first or 8 meV in the second, and that gain is counted. One that runs out of steps may have up to 50 meV left. The size correction (after Kumagai and Oba) uses a static permittivity of 9.0 to 9.3 by axis.", "This Ho has its usual valence at a charge of +1, so at −1 and −2 the last electrons may be trapped on the host's atoms beside it. Only the nearest neighbours are listed, so longer bonds may be left out.", "The remaining notes are on the crystal's structure and ground state.", "The gap in r²SCAN+rVV10 is typically 20 to 30% too narrow, by our tests.", "With spin–orbit coupling a gap in r²SCAN+rVV10 is usually too narrow, so it needn't be nearer the real one than the gap without."], "caution": "Some of these results are doubtful; see the notes after them.", "values": {"host_band_gap_eV": 2.57, "stable_charges": [1, -1, -2], "transition_levels": [{"charges": "+1/-1", "above_valence_band_eV": 1.72, "below_conduction_band_eV": 0.86}, {"charges": "-1/-2", "above_valence_band_eV": 2.51, "below_conduction_band_eV": 0.06}]}, "structure": {"cell": {"a": 4.121, "b": 7.19, "c": 6.796}, "sites": [["Zn", "2a", 0, 0.0901, 0], ["Be", "2a", 0, 0.4222, 0.4972], ["Te", "2a", 0, 0.1013, 0.3837], ["Te", "2a", 0, 0.4316, 0.8623]], "relaxed_in": "r²SCAN+rVV10", "starting_structure": "a calculated one from the Alexandria database"}, "ground_state": {"method": "r²SCAN+rVV10", "program": "our DFT code", "energy_above_hull_meV_per_atom": 24, "magnetic_order": "none"}, "notes_on_the_results": {"notes": ["VASP then ran HSE06 on five of the defect's structures and on the perfect cell, with the atoms held. Those are the states that were stable in r²SCAN or might become so, and the hybrid hasn't tested any other charge. The valence-band top is the perfect cell's highest level, moved by r²SCAN's step from its k-point to the true top, and the gap of 2.6 eV is HSE06's by our DFT code. These values leave out spin–orbit coupling, which narrows the ground state's gap by 0.25 eV.", "As the Fermi level rises through the gap, the defect's charge goes from +1 to −1, then −2. (+1/−1) lies 1.72 eV above the valence-band top and 0.86 eV below the conduction-band bottom. It takes more than one electron at once (negative U), and there the charge 0 lies 0.39 eV higher. (−1/−2) lies 2.51 eV above the valence-band top and 0.06 eV below the conduction-band bottom.", "Counting from the valence-band top, the study from r²SCAN+rVV10's energies, in the same gap, has (+1/−1) at 1.63 eV; (−1/−2) at 2.46 eV.", "At a charge of +1, it has 5 Te at 2.81 to 3.21 Å, where Zn had 4 Te at 2.60 to 2.63 Å, and lies 0.8 Å off the site. At a charge of −1, it has 1 Zn at 2.86 Å, 5 Te at 2.86 to 3.49 Å and 1 Be at 3.13 Å, where Zn had 4 Te at 2.60 to 2.63 Å, and lies 0.6 Å off the site, and one Zn atom has moved 1.4 Å towards the defect's site. At a charge of −2, with one unpaired electron and 59% of the atoms' spin on one Ho, it has 1 Zn at 2.83 Å, 4 Te at 2.85 to 3.06 Å and 1 Be at 3.04 Å, where Zn had 4 Te at 2.60 to 2.63 Å, and lies 0.7 Å off the site, and one Zn atom has moved 1.5 Å towards the defect's site.", "The 4f electrons of Ho are held in the core, so any band edge, level or trapping that they would bring is left out. That near the conduction-band bottom, and at so high a charge, (−1/−2) may not lie in the gap at all, given the error of the correction for the cell's size.", "HSE06 often makes so wide a gap too narrow, by a few tenths of an eV or, in the widest, by over 2 eV, so levels may lie further from one edge or both than is given, and one just inside the true gap may be missed."]}, "run_times": {"this_property": ["Our DFT code, r²SCAN single point, 2 runs (8 atoms): 4 s (54 k-points) and 10 s (180 k-points) on 4 vCPUs (AMD EPYC).", "Our DFT code, r²SCAN single point with band energies, 4 runs (8 atoms, 54 k-points): from 6 s (bands at 7 k-points) to 14 s (bands at 78 k-points) on 4 vCPUs (AMD EPYC), summing to 34 s.", "Our DFT code, HSE06 single point with band energies (8 atoms, 54 k-points, bands at 3 k-points): 48 s on 16 vCPUs (AMD EPYC).", "Our DFT code, r²SCAN single point with band energies (8 atoms, 108 k-points, bands at 4 k-points): 16 s on 4 vCPUs (AMD EPYC).", "Our DFT code, r²SCAN DFPT Γ-point phonons, permittivity and Born charges with their ground state (8 atoms, 72 k-points, further k-points of its own for the field's response): 38 s on 16 vCPUs (AMD EPYC).", "pydefect, finite-size charge corrections, 28 runs: 2 to 3 s each on 4 vCPUs, summing to 61 s.", "Its runs, timed or not, include those on the perfect crystal, and the semilocal search for the defect's structures."]}}